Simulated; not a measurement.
{"formula": "C3H9Cl3MnN2O2", "space_group": "Pca2_1", "property": "magnetic ordering temperature, exchange couplings and magnons", "method": {"name": "r²SCAN+U+rVV10 (U = 1.7 eV on Mn) fit to collinear orders' energies, with a classical Monte Carlo", "program": "The DFT code and UppASD 6.0.2", "known_error": "On oxides and fluorides with a U it was mostly too low, and came within a quarter of the measured ordering temperature for 7 of 9 in our first test but only 1 of 11 in a second, where it gave 0.1 to 2 times the measured one, and it was far too high for a ferromagnetic iodide."}, "notes": ["These values belong to the calculated collinear order, which may well not be the real one, and another order would have others.", "The couplings are from the energies of collinear orders, with the relaxed crystal held. 14 runs were made, in cells of up to 160 atoms. The k-meshes have 8 to 18 points.", "The Curie–Weiss temperature is much rougher than an ordering temperature, and can have the wrong sign where couplings compete.", "A coupling's neighbours are the number of such pairs that an atom of its first site has, on average.", "With the same couplings, quantum spins S would have mean-field and Curie–Weiss temperatures (S + 1)/S times as large as these classical ones.", "With a U the couplings and magnons may still be too strong. Classical spins order too low, which can hide that in the temperature.", "The remaining notes are on the crystal's structure and ground state.", "In our tests on oxides of divalent Mn or Ni, the gap in r²SCAN with a U was mostly too narrow, by up to 1.8 eV.", "r²SCAN+U+rVV10 can choose the wrong magnetic order, or give one to a crystal that really has none."], "caution": "Some of these results are doubtful; see the notes after them.", "values": {"neel_temperature_K": 4.3, "mean_field_temperature_K": 33, "curie_weiss_temperature_K": -33, "model_keeps_the_order": true, "magnon_bandwidth_meV": 3.4, "fastest_magnon_speed_km_per_s": 2.3, "mean_spins_with_what_they_induce_μB": {"Mn": 5.0}, "chief_couplings": [{"pair": "Mn–Mn", "distance_Å": 4.51, "neighbours": 2, "spins": "opposed", "J_meV": -4.17}, {"pair": "Mn–Mn", "distance_Å": 5.74, "neighbours": 2, "spins": "opposed", "J_meV": -0.11}, {"pair": "Mn–Mn", "distance_Å": 7.25, "neighbours": 2, "spins": "parallel", "J_meV": -0.02}, {"pair": "Mn–Mn", "distance_Å": 7.33, "neighbours": 2, "spins": "parallel", "J_meV": -0.01}, {"pair": "Mn–Mn", "distance_Å": 9.0, "neighbours": 2, "spins": "parallel", "J_meV": -0.01}]}, "structure": {"cell": {"a": 11.466, "b": 9.199, "c": 9.003}, "sites": [["N", "4a", 0.0391, 0.058, 0], ["N", "4a", 0.1176, 0.8587, 0.072], ["H", "4a", -0.017, 0.1304, 0.9508], ["H", "4a", 0.0331, 0.1485, 0.4317], ["H", "4a", 0.1264, 0.6643, 0.6477], ["H", "4a", 0.13, 0.7495, 0.0859], ["H", "4a", 0.1424, 0.3503, 0.5102], ["H", "4a", 0.1553, 0.2078, 0.1076], ["H", "4a", 0.1887, 0.6606, 0.8019], ["H", "4a", 0.2031, 0.3474, 0.354], ["H", "4a", 0.2571, 0.9491, 0.2025], ["Mn", "4a", 0.0023, 0.5176, 0.3266], ["C", "4a", 0.0312, 0.9141, 0.9917], ["C", "4a", 0.1326, 0.096, 0.0873], ["C", "4a", 0.1825, 0.9694, 0.133], ["O", "4a", 0.1119, 0.6608, 0.7548], ["O", "4a", 0.1268, 0.3528, 0.4031], ["Cl", "4a", 0.103, 0.5038, 0.0757], ["Cl", "4a", 0.1374, 0.2919, 0.7423], ["Cl", "4a", 0.1473, 0.7084, 0.4138]], "relaxed_in": "r²SCAN+U+rVV10 (U = 1.7 eV on Mn)", "starting_structure": "a measured one from the Crystallography Open Database"}, "ground_state": {"method": "r²SCAN+U+rVV10", "program": "dft", "energy_above_hull_meV_per_atom": 128, "magnetic_order": "antiferromagnetic"}, "notes_on_the_results": {"notes": ["They are fitted to E = −Σ J e·e over pairs of unit vectors, so a positive J favours parallel spins. There are 6 couplings, out to 9.2 Å, which take in those of longer bonds. Of the couplings, 1 is too small to tell from none, and taken as none. The fit misses the energies by 0.00 meV per spin, where those energies span 8.5 meV per spin.", "All of one atom's couplings add up to: Mn +8.46 meV. In such a sum each counts as positive where it favours this order. In the model, parallel spins lie 8.5 meV per spin above this order, with the structure held.", "In the model this order is stable against every small turn, so no spiral, canting or other order lies lower.", "In one direction its order has next to no stiffness, since its layers or chains are hardly coupled or since couplings cancel, and a lone layer or chain of such spins never quite orders. So the Monte Carlo's figure is only an estimate: the temperature at which the order spreads across the finite sample that was simulated, or across one of its layers. Whether and where the real crystal orders would depend on its anisotropy and on quantum fluctuations, which are left out.", "The magnons are from linear spin-wave theory without anisotropy. The long waves' speed in the slowest direction couldn't be settled."]}, "run_times": {"this_property": ["r²SCAN+U+rVV10 single point, 14 runs (spin-polarised): from 31 s (80 atoms, 18 k-points) to 61 s (160 atoms, 8 k-points) on 16 vCPUs (AMD EPYC), summing to 11 min.", "UppASD, classical Heisenberg Monte Carlo temperature scan with the model's ground state and spin waves (4 spins and 20 couplings per cell, supercells of some thousands of spins): 27 s on 16 vCPUs (AMD EPYC).", "Together these used 3.0 vCPU-hours."]}}